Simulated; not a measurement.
{"formula": "Pd3Te2", "space_group": "Cmcm", "property": "lattice thermal conductivity", "of": {"temperature_K": 600}, "method": {"name": "the phonons' Boltzmann equation with three-phonon, four-phonon and isotope scattering but none by electrons, and wave-like tunnelling between branches, on forces from r²SCAN", "program": "The DFT code, phono3py 4.13 and FourPhonon 1.3, with our own scripts for the force constants", "known_error": "In our tests near 300 K, some in PBEsol, crystals that were too anharmonic for this method or had imaginary modes came out at 0.3 to 4 times the measured value."}, "notes": ["In r²SCAN the crystal has no gap, or one of under 0.1 eV. Heat that electrons carry, which is most of a good metal's, is left out, and so is their scattering of phonons. In our test, InAs, InSb and black phosphorus, whose calculated gaps are under 0.1 eV, came within 13% of their measured conductivities. Cu, TiC and θ-TaN came within 15% of the lattice's part in published calculations that have that scattering, but W was 4 times as high. Al was about 2 to 3.5 times as high as published even without it. TiN, HfN, TaC and NbC, which were checked for their high values, were 4 to 9 times as high as published lattice parts.", "An element's sites are numbered in the order in which the structure lists them.", "The supercells' electrons are smeared by 0.2 eV, which weakens any anomaly that comes from the Fermi surface.", "Wavevectors q are in the reciprocal axes of the conventional cell.", "The values leave out spin–orbit coupling.", "The remaining notes are on the crystal's structure and ground state.", "A real form can lie above another if it is made at high pressure or temperature. DFT can also misrank two forms, as r²SCAN puts rutile above anatase, and hcp Co above bcc."], "caution": "Some of these results are doubtful; see the notes after them.", "structure": {"cell": {"a": 3.895, "b": 12.776, "c": 7.969}, "sites": [["Pd", "4c", 0, 0.4666, 0.25], ["Pd", "8f", 0, 0.3371, 0.5684], ["Te", "4a", 0, 0, 0], ["Te", "4c", 0, 0.2587, 0.25]], "relaxed_in": "r²SCAN", "starting_structure": "a calculated one from the Materials Project"}, "values": {"conductivity_W_per_m_K": null}, "ground_state": {"method": "r²SCAN", "program": "dft", "energy_above_hull_meV_per_atom": 63, "magnetic_order": "none"}, "notes_on_the_results": {"notes": ["The conductivity isn't settled, since in displacements as large as thermal motion's at 600 K the cubic forces are 39.8% of the harmonic ones, and we trust force constants of the lattice at rest only up to 30%. The fitted force constants give no imaginary phonon.", "Its phonons' widths are on average 19.9% of their frequencies, counting none as over 100%, where we trust this perturbation theory only up to 8%. Without four-phonon scattering, whose calculated rates are unsure once they are so high, the mean width would be 13.0%. The solution itself came to 0.44 W/(m K), as a mean over directions. That and the figures below may be far off, and count as no values. In our tests, crystals that were too anharmonic mostly came out at 0.4 to 0.9 times their measured conductivities, but CuI at 4 times. The force constants were fitted to the forces in 128 randomly displaced supercells, without the long-range forces of Born charges, which need a gap.", "By direction, the solution came to 0.39 W/(m K) along a, 0.40 along b and 0.52 along c.", "The heat capacity is 2.08 MJ/(m³ K). In displacements as large as classical thermal motion's, the cubic forces are 40% of the harmonic ones. The strongest bonds set that figure, which says little of a loosely held atom. Over all the modes, most of which carry little heat, the phonons' widths are on average 19.9% of their frequencies, and would be 13.0% without four-phonon scattering. Four-phonon collisions make 32% of the scattering of those that carry the heat.", "Half of the heat is carried by phonons below 35 cm⁻¹, and nine tenths below 111, in a spectrum that reaches 178. Half is carried by free paths of over 1.9 nm, in modes that hold 1.0% of the heat capacity. Half is carried by phonons that are faster than 1.6 km/s, and half by those that live longer than 1.2 ps. These medians follow whichever modes still carry the heat, so more scattering can raise them.", "By frequency, in steps of 20 cm⁻¹ from zero, the shares of the heat are 23, 32, 14, 12, 6, 6 and 4%, with 3% above 140. By branch, counted from the lowest at each wavevector, the first 6 carry 15, 24, 21, 4, 4 and 5%, and the other 24 together 27%.", "These are the 8 modes with the largest shares of the heat on this mesh of 910 wavevectors, each with its number of equivalent wavevectors, its frequency, speed and lifetime, and their joint share: branch 3 at q = (0, 1/5, 0), ×2, 20 cm⁻¹, 3.8 km/s, 9.9 ps, 4.7%; branch 3 at q = (0, 0, 1/7), ×2, 25 cm⁻¹, 4.1 km/s, 6.3 ps, 4.3%; branch 3 at q = (0, 1/5, 1/7), ×4, 32 cm⁻¹, 3.9 km/s, 3.0 ps, 2.9%; branch 2 at q = (1/13, 1/5, 0), ×4, 15 cm⁻¹, 1.8 km/s, 9.9 ps, 2.4%; branch 3 at q = (1/13, 0, 0), ×2, 26 cm⁻¹, 3.8 km/s, 3.6 ps, 2.3%; branch 2 at q = (1/13, 1/5, 1/7), ×8, 18 cm⁻¹, 1.7 km/s, 5.9 ps, 2.1%; branch 3 at q = (1/13, 1/5, 0), ×4, 31 cm⁻¹, 3.5 km/s, 1.9 ps, 1.7%; branch 1 at q = (0, 0, 1/7), ×2, 10 cm⁻¹, 1.6 km/s, 14 ps, 1.6%. The modes nearest Γ also stand for the longer waves that the mesh misses, so their shares, and those of the lowest frequencies, depend on the mesh. The four-phonon rates are sampled at random, so the lifetime and share of a mode that is scattered mostly that way can be far off.", "It would be 26% higher without four-phonon scattering, the same with one isotope of each element, and the same by relaxation times, which treat every collision as resisting the flow. Tunnelling between modes gives 51% of it, or 0.23 W/(m K), which is left out of the shares of the heat above. Our own correction for the longest sound waves, which phono3py's mesh samples poorly, gives 6% of the conductivity. In grains of 100 nm, whose walls scatter every phonon, it is 0.42 W/(m K), or 95% as much. Of the heat in those grains, tunnelling aside, half is carried below 39 cm⁻¹ and nine tenths below 112, and the lowest three branches carry 57%. With the bulk crystal's tunnelling, the conductivity within such a grain is 0.38 W/(m K) along a, 0.38 along b and 0.51 along c. Tunnelling isn't calculated again for the mean values without four-phonon scattering, with one isotope of each element and in grains, but is held at 0.23 W/(m K).", "By the fitted force constants, the lowest optical mode at Γ is 41 cm⁻¹, moving the atoms mostly along a, with 67% of its kinetic energy on Pd (37% on Pd1 and 30% on Pd2) and 33% on Te (22% on Te1 and 10% on Te2); and the lowest mode of the waves that double the cell, at q = (0, 0, 1/2), is 30 cm⁻¹, moving the atoms mostly along a, with 61% of its kinetic energy on Pd (56% on Pd2) and 39% on Te (28% on Te2 and 11% on Te1). Under 40 cm⁻¹ the fit can be off by tens of cm⁻¹, and can hide a weak instability.", "At 600 K its phonons are strongly damped. Heat then also shifts their frequencies, which is left out, and can change the value by a third or more.", "A separate calculation of its harmonic spectrum, by frozen waves, found no imaginary mode at its own wavevectors.", "The remaining notes are on the crystal's structure and ground state.", "The crystal lies 63 meV per atom above another structure of this formula, one from OQMD in space group R32."]}, "run_times": {"this_property": ["Drawing of randomly displaced supercells: 2 s on 4 vCPUs (AMD EPYC).", "r²SCAN single point, 132 runs: from 15 s (30 atoms, 3×3×3 k-mesh) to 93 s (50 atoms, 48 k-points) on 16 vCPUs (AMD EPYC), summing to 87 min.", "phono3py and FourPhonon, phonon Boltzmann transport with three-phonon scattering and randomly sampled four-phonon processes, after a fit of force constants to given forces (10 atoms, 910 three-phonon q-points): 5.0 min on 16 vCPUs (AMD EPYC).", "Together these used 25 vCPU-hours."]}}